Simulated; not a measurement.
{"material": "amorphous Ta₇₈Nb₁₂Hf₁₀ oxide", "family": "optical oxide films and glasses", "design": {"base": "Ta", "second": "Hf", "second_percent": 10, "third": "Nb", "third_percent": 12, "fourth": null, "fourth_percent": 0}, "nominal_atomic_percent": {"Hf": 2.9, "Nb": 3.48, "O": 71.01, "Ta": 22.61}, "method": "One cell of this glass, which learned potentials quenched from the melt and DFT then relaxed. One cell's values scatter about the glass's. Springs kept the hot anions from pairing. So fast a quench leaves more disorder than a real glass has, and the composition may really crystallise or unmix. VASP then calculated the cells in r²SCAN+rVV10 at one k-point, without spin. A cell counts as relaxed if no force is over 0.15 eV/Å. A learned potential proposes how the ions follow a strain or a field, and directions in which it slides are pinned. That can leave one cell's modulus a fifth too high. The moduli are Voigt's averages, an upper bound. Neighbours are counted within 1.32 times the cation's usual distance to its three nearest anions, and their means are over the cations. The mean bond length averages each kind of bond's median. The formation energy is from the elements' crystals and molecules, whose runs had their own cutoff and k-meshes, with no correction. The electrons' responses are plain r²SCAN's. The spectrum is of independent electrons on a finer mesh, with the empty bands raised by HSE06's shift. Tauc's line is fitted where α is 30,000 to 200,000 per cm, and no gap is given where it ends well below the cells' lowest transitions. The index is at 633 nm, from ε∞ in a finite field, with that spectrum's dispersion.", "check_against_measurements": {"summary": "Against measurements on dense films and bulk glasses of oxides and oxynitrides, this method's mean error, and its root-mean-square error in a change, were: density 1% low and 5% (45 cases); Young's modulus 18% low and 21% (29 cases); index 1% high and 3% (34 cases); dielectric constant κ 3% low and 37% (76 cases); Tauc gap 13% low and 23% (31 cases, and 1 with no value). Over amorphous materials of all sorts, they were 1% high and 2% for 50 bond lengths, and 1% high and 13% for 53 coordination numbers. No formation energy or thermal conductivity was compared.", "properties": {"density": {"bar": "met", "least_change_taken_as_resolved": "12%"}, "Young's modulus": {"bar": "missed, with an error in a change of 21% (23% among films), against a bar of 11% and 64% for predicting no change", "least_change_taken_as_resolved": "26%"}, "refractive index": {"bar": "missed, with an error in a change of 4.1% among films, against a bar of 3.5% and 19% for predicting no change", "least_change_taken_as_resolved": "7%"}, "dielectric constant κ": {"bar": "missed, with an error in a change of 37% (45% among films), against a bar of 15% and 90% for predicting no change", "least_change_taken_as_resolved": "57%"}, "Tauc gap": {"bar": "missed, with an error in a change of 23%, against a bar of 9% and 39% for predicting no change", "least_change_taken_as_resolved": "26%"}, "mean bond length": {"bar": "missed, with an error in a change of 2.7% among films, against a bar of 2% and 22% for predicting no change", "least_change_taken_as_resolved": "4%"}, "mean coordination number": {"bar": "missed, with an error in a change of 13% (15% among films), against a bar of 10% and 69% for predicting no change", "least_change_taken_as_resolved": "17%"}}}, "atoms_in_the_cell": {"Hf": 3, "Nb": 3, "O": 71, "Ta": 23}, "density_g_per_cm3": 6.977, "youngs_modulus_gpa": 76.822, "mean_coordination": 5.552, "mean_bond_length_angstrom": 1.965, "formation_energy_ev_per_atom": -3.051, "static_dielectric_constant": 17.398, "refractive_index": 2.056, "tauc_gap_ev": 4.665, "bulk_modulus_gpa": 62.585, "shear_modulus_gpa": 29.651, "electronic_dielectric_constant": 4.056, "hse06_gap_between_levels_at_gamma_ev": 4.696, "failures": [], "structure_from_the_learned_potential": {"cubic_cell_side_angstrom": 11.33, "positions_angstrom": {"Hf": [[2.583, 11.162, 1.886], [5.95, 1.209, 8.775], [4.41, 7.627, 9.062]], "Nb": [[0.927, 7.281, 3.314], [10.83, 7.305, 0.647], [10.614, 0.968, 0.811]], "O": [[0.223, 2.729, 0.26], [3.023, 9.313, 2.922], [4.239, 0.207, 8.401], [8.922, 6.947, 8.688], [7.588, 1.415, 4.09], [3.933, 9.868, 5.575], [3.887, 7.089, 11.028], [2.967, 5.095, 5.279], [2.709, 6.525, 2.713], [2.141, 5.077, 7.806], [6.62, 4.282, 11.088], [9.9, 11.21, 7.807], [0.492, 9.03, 3.818], [11.158, 0.837, 5.534], [6.954, 10.978, 2.026], [5.36, 6.25, 1.727], [2.171, 3.012, 9.676], [5.71, 8.44, 7.76], [4.961, 2.853, 9.369], [2.236, 7.822, 5.043], [8.821, 6.454, 5.052], [2.786, 8.813, 8.904], [6.27, 7.002, 10.103], [0.763, 11.26, 0.856], [10.272, 5.126, 7.002], [3.71, 4.377, 0.288], [7.2, 10.955, 8.712], [9.695, 9.171, 5.777], [1.377, 10.322, 6.396], [8.437, 8.819, 3.067], [4.584, 0.148, 2.094], [3.34, 10.851, 11.32], [1.07, 4.343, 2.284], [4.989, 9.524, 10.108], [4.015, 3.95, 3.1], [10.532, 5.326, 0.578], [7.844, 1.952, 9.661], [0.39, 2.131, 7.803], [10.584, 6.873, 2.657], [3.704, 7.175, 6.996], [8.707, 7.017, 0.133], [5.119, 1.816, 4.476], [1.129, 7.791, 1.313], [9.759, 11.322, 2.327], [2.415, 2.4, 4.654], [2.591, 1.901, 1.725], [6.777, 8.886, 5.469], [9.611, 4.458, 3.221], [8.926, 0.099, 0.076], [11.308, 7.111, 10.135], [11.293, 3.451, 4.981], [4.942, 7.437, 4.316], [0.547, 7.172, 7.428], [5.092, 8.924, 1.535], [8.996, 2.783, 0.868], [1.718, 0.089, 3.744], [3.82, 3.131, 6.954], [0.438, 6.068, 4.909], [1.426, 11.262, 8.903], [8.594, 3.63, 5.614], [6.296, 2.495, 1.774], [10.512, 1.215, 10.026], [5.811, 4.109, 5.28], [9.13, 9.413, 9.618], [10.878, 4.466, 9.383], [6.033, 0.857, 11.011], [10.065, 9.047, 0.803], [6.67, 1.845, 7.02], [11.076, 2.042, 2.577], [7.286, 9.397, 0.1], [4.45, 5.483, 9.155]], "Ta": [[3.552, 3.877, 8.654], [0.279, 0.296, 7.328], [1.985, 6.339, 6.392], [5.522, 10.359, 0.396], [10.655, 6.251, 8.534], [8.484, 8.302, 4.89], [3.943, 3.525, 5.052], [7.273, 2.592, 0.039], [7.96, 7.9, 10.139], [10.519, 3.925, 1.723], [2.063, 9.75, 4.748], [4.24, 7.593, 2.616], [5.001, 8.429, 6.018], [10.005, 4.928, 5.164], [3.086, 10.541, 9.444], [0.649, 1.908, 4.269], [2.779, 3.714, 1.791], [7.029, 2.671, 5.433], [0.3, 2.811, 9.606], [5.099, 5.712, 11.278], [6.041, 1.125, 2.948], [8.862, 11.238, 9.424], [8.656, 10.007, 1.628]]}}, "structure_relaxed_by_dft": {"cubic_cell_side_angstrom": 11.33, "positions_angstrom": {"Hf": [[2.57, 11.155, 1.88], [5.941, 1.201, 8.766], [4.411, 7.621, 9.066]], "Nb": [[0.928, 7.294, 3.31], [10.834, 7.311, 0.641], [10.605, 0.967, 0.809]], "O": [[0.229, 2.744, 0.264], [3.018, 9.314, 2.921], [4.227, 0.204, 8.402], [8.912, 6.942, 8.675], [7.589, 1.395, 4.092], [3.954, 9.859, 5.565], [3.89, 7.099, 11.055], [2.946, 5.083, 5.289], [2.713, 6.52, 2.732], [2.163, 5.093, 7.835], [6.635, 4.291, 11.085], [9.885, 11.235, 7.803], [0.494, 9.041, 3.82], [11.15, 0.838, 5.531], [6.943, 10.976, 2.012], [5.382, 6.23, 1.745], [2.177, 3.002, 9.698], [5.73, 8.415, 7.776], [4.983, 2.854, 9.383], [2.221, 7.827, 5.051], [8.854, 6.474, 5.062], [2.784, 8.803, 8.885], [6.266, 6.996, 10.126], [0.761, 11.262, 0.839], [10.289, 5.108, 7.005], [3.714, 4.379, 0.277], [7.177, 10.938, 8.712], [9.729, 9.206, 5.789], [1.4, 10.343, 6.397], [8.449, 8.846, 3.078], [4.576, 0.152, 2.084], [3.348, 10.831, 0.006], [1.059, 4.352, 2.28], [4.974, 9.519, 10.101], [3.985, 3.95, 3.105], [10.52, 5.338, 0.568], [7.847, 1.936, 9.656], [0.413, 2.132, 7.799], [10.579, 6.892, 2.648], [3.717, 7.171, 6.988], [8.708, 7.042, 0.123], [5.124, 1.829, 4.482], [1.141, 7.796, 1.317], [9.75, 11.33, 2.311], [2.416, 2.373, 4.688], [2.579, 1.894, 1.731], [6.804, 8.891, 5.49], [9.616, 4.474, 3.216], [8.911, 0.104, 0.074], [11.314, 7.105, 10.132], [11.3, 3.449, 4.969], [4.954, 7.434, 4.314], [0.542, 7.172, 7.425], [5.098, 8.928, 1.545], [8.998, 2.776, 0.861], [1.709, 0.085, 3.737], [3.807, 3.134, 6.971], [0.434, 6.068, 4.908], [1.417, 11.256, 8.923], [8.576, 3.646, 5.596], [6.308, 2.485, 1.773], [10.503, 1.222, 10.036], [5.796, 4.118, 5.291], [9.132, 9.42, 9.619], [10.874, 4.462, 9.391], [6.026, 0.858, 11.006], [10.082, 9.058, 0.798], [6.674, 1.848, 7.023], [11.062, 2.048, 2.565], [7.276, 9.405, 0.096], [4.469, 5.485, 9.175]], "Ta": [[3.555, 3.878, 8.679], [0.281, 0.296, 7.333], [1.984, 6.342, 6.392], [5.512, 10.369, 0.399], [10.652, 6.243, 8.532], [8.517, 8.325, 4.904], [3.937, 3.518, 5.062], [7.266, 2.592, 0.034], [7.956, 7.911, 10.113], [10.514, 3.929, 1.714], [2.086, 9.756, 4.751], [4.255, 7.58, 2.607], [5.025, 8.419, 6.021], [10.015, 4.926, 5.161], [3.084, 10.526, 9.452], [0.648, 1.893, 4.262], [2.765, 3.716, 1.775], [7.018, 2.668, 5.425], [0.303, 2.809, 9.61], [5.112, 5.715, 11.283], [6.044, 1.11, 2.95], [8.847, 11.253, 9.416], [8.647, 9.995, 1.606]]}}, "run_times": ["melt and quench on the learned potential PET-MAD-S 1.6 (with VASP's single points, to correct its pressure), 6 runs (97 to 100 atoms): 7,383 to 8,050 s each on 4 vCPUs (AMD EPYC).", "r²SCAN+rVV10 relaxation in VASP, 6 runs (97 to 100 atoms): 326 to 2,452 s each on 16 vCPUs (AMD EPYC, Intel Xeon).", "r²SCAN response to a field in VASP, 4 runs (100 atoms): 2,120 to 3,457 s each on 16 vCPUs (AMD EPYC, Intel Xeon).", "r²SCAN+rVV10 force constants in VASP, 4 runs (100 atoms): 543 to 998 s each on 16 vCPUs (AMD EPYC, Intel Xeon).", "r²SCAN+rVV10 elastic constants in VASP, 6 runs (97 to 100 atoms): 837 to 2,438 s each on 16 vCPUs (AMD EPYC, Intel Xeon).", "HSE06 levels in VASP, 4 runs (100 atoms): 285 to 459 s each on 16 vCPUs (AMD EPYC, Intel Xeon).", "r²SCAN optical spectrum in VASP, 4 runs (100 atoms): 894 to 1,179 s each on 16 vCPUs (AMD EPYC).", "r²SCAN response to a field in VASP (again, by damped steps, as the Born charges had missed their sum rule) (100 atoms): 4,598 s on 16 vCPUs (AMD EPYC)."]}